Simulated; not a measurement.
{"series": "Exchange of hydroxide, oxide or water for C₉H₇NO, to give Zr(IV) with 1 × 8-hydroxyquinolinate, at a net charge of q", "what_changes": "the net charge q, by protons", "about": "These values are gathered from the members' own records, and the series may have further members that aren't given here. A pair of members is compared in the methods that have both. The methods disagree on it if two put it in opposite orders, each by more than any stated margin, and it's otherwise too close to tell if one is within that margin. Signs are counted likewise. A percentage is null where the mean size is within the margin. Agreement between methods doesn't show that they're right.", "quantities": [{"quantity": "log₁₀ K of exchange, with 12 outer waters", "methods_and_checks": ["Single points in def2-TZVPD and SMD water, with any CCSD(T) in a local approximation (DLPNO) and near its basis limit, on B3LYP-D4's structures and vibrations of the lowest forms that a learned potential proposed, at 25 °C. Any CCSD(T) has ωB97M-V's outer waters. All methods share their arrangements, which scatter by about 6 kJ/mol a solute, so small differences between members may be chance. We found too few measured constants of this sort to check it. As a rough guide, this is the check of our binding constants. Against 553 binding constants that were measured, or follow from measured constants, ωB97M-V's values with 12 outer waters were 2.5 powers of ten off on average (50% of their mean size), with a mean error of +1.8."], "members": [{"member": "q = +2", "note": "[Zr(OH)₂(H₂O)₆]²⁺ + C₉H₇NO ⇌ [Zr(C₉H₆NO)(OH)(H₂O)₄]²⁺ + 3 H₂O.", "ωB97M-V": 5.9, "PBE0-D3(BJ)": 9.8, "r²SCAN-D4": 6.6}, {"member": "q = 0", "note": "[Zr(OH)₄(H₂O)₂] + C₉H₇NO ⇌ [Zr(C₉H₆NO)(OH)₃(H₂O)] + 2 H₂O.", "ωB97M-V": 9.5, "PBE0-D3(BJ)": 10.1, "r²SCAN-D4": 9.0}], "agreement": {"margin": 0.5, "all methods": {"on_each_member's_sign": {"agree": 2, "disagree": 0}, "on_each_pair's_order": {"agree": 0, "disagree": 0, "too_close_to_tell": 1}}, "PBE0-D3(BJ) against ωB97M-V": {"on_each_member's_sign": {"agree": 2, "disagree": 0}, "on_each_pair's_order": {"agree": 0, "disagree": 0, "too_close_to_tell": 1}, "mean_difference": 2.25, "mean_absolute_difference_as_percent_of_the_mean_size": 29.2, "mean_absolute_difference_in_changes_between_members_as_percent_of_their_mean_size": 91.7}, "r²SCAN-D4 against ωB97M-V": {"on_each_member's_sign": {"agree": 2, "disagree": 0}, "on_each_pair's_order": {"agree": 1, "disagree": 0}, "mean_difference": 0.1, "mean_absolute_difference_as_percent_of_the_mean_size": 7.8, "mean_absolute_difference_in_changes_between_members_as_percent_of_their_mean_size": 33.3}}}, {"quantity": "log₁₀ K of exchange, with no outer waters", "methods_and_checks": ["Single points in def2-TZVPD and SMD water, with any CCSD(T) in a local approximation (DLPNO) and near its basis limit, on B3LYP-D4's structures and vibrations of the lowest forms that a learned potential proposed, at 25 °C. Each species' form was chosen by ωB97M-V, allowing for outer waters, and so needn't be its lowest without them, or in another method. We found too few measured constants of this sort to check it. As a rough guide, this is the check of our binding constants. Against 553 binding constants that were measured, or follow from measured constants, ωB97M-V's values with no outer waters were 9.3 powers of ten off on average (185% of their mean size), with a mean error of +9.3."], "members": [{"member": "q = +2", "note": "[Zr(OH)₂(H₂O)₆]²⁺ + C₉H₇NO ⇌ [Zr(C₉H₆NO)(OH)(H₂O)₄]²⁺ + 3 H₂O.", "ωB97M-V": 7.5, "PBE0-D3(BJ)": 9.3, "r²SCAN-D4": 6.9, "LC-ωPBE-D3(BJ)": 9.8}, {"member": "q = 0", "note": "[Zr(OH)₄(H₂O)₂] + C₉H₇NO ⇌ [Zr(C₉H₆NO)(OH)₃(H₂O)] + 2 H₂O.", "ωB97M-V": 7.2, "PBE0-D3(BJ)": 8.0, "r²SCAN-D4": 7.4, "LC-ωPBE-D3(BJ)": 8.4}], "agreement": {"margin": 0.5, "all methods": {"on_each_member's_sign": {"agree": 2, "disagree": 0}, "on_each_pair's_order": {"agree": 0, "disagree": 0, "too_close_to_tell": 1}}, "PBE0-D3(BJ) against ωB97M-V": {"on_each_member's_sign": {"agree": 2, "disagree": 0}, "on_each_pair's_order": {"agree": 0, "disagree": 0, "too_close_to_tell": 1}, "mean_difference": 1.3, "mean_absolute_difference_as_percent_of_the_mean_size": 17.7, "mean_absolute_difference_in_changes_between_members_as_percent_of_their_mean_size": null}, "r²SCAN-D4 against ωB97M-V": {"on_each_member's_sign": {"agree": 2, "disagree": 0}, "on_each_pair's_order": {"agree": 0, "disagree": 0, "too_close_to_tell": 1}, "mean_difference": -0.2, "mean_absolute_difference_as_percent_of_the_mean_size": 5.4, "mean_absolute_difference_in_changes_between_members_as_percent_of_their_mean_size": null}, "LC-ωPBE-D3(BJ) against ωB97M-V": {"on_each_member's_sign": {"agree": 2, "disagree": 0}, "on_each_pair's_order": {"agree": 0, "disagree": 0, "too_close_to_tell": 1}, "mean_difference": 1.75, "mean_absolute_difference_as_percent_of_the_mean_size": 23.8, "mean_absolute_difference_in_changes_between_members_as_percent_of_their_mean_size": null}}}, {"quantity": "the product's shortest bond from the centre to that ligand, in Å", "methods_and_checks": ["B3LYP-D4 in C-PCM water, with no outer waters. Each species' form was chosen by ωB97M-V, allowing for outer waters, and so needn't be its lowest without them, or in another method."], "members": [{"member": "q = +2", "note": "In [Zr(C₉H₆NO)(OH)(H₂O)₄]²⁺.", "B3LYP-D4": 2.064}, {"member": "q = 0", "note": "In [Zr(C₉H₆NO)(OH)₃(H₂O)].", "B3LYP-D4": 2.111}]}]}